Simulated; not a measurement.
{"formula": "Mn2CrSbO6", "space_group": "P2_1/c", "property": "lattice thermal conductivity", "of": {"temperature_K": 300}, "method": {"name": "the phonons' Boltzmann equation with three-phonon, four-phonon and isotope scattering but none by spins, and wave-like tunnelling between branches, on forces from r²SCAN+U", "program": "The DFT code, phono3py 4.13 and FourPhonon 1.3, with our own scripts for the force constants", "known_error": "In our test of r²SCAN near 300 K on 44 crystals that are bonded in three dimensions, it lay typically 13% above single crystals' measured values and 50% above polycrystals', and one in ten was off by a factor of 2. None of those was a metal or a magnet, or held hydrogen."}, "notes": ["The conductivity is a mean over directions, for the perfect lattice as it is at 0 K, whether or not that survives to this temperature.", "The force constants were fitted to the forces in 36 randomly displaced supercells, with Born charges found by perturbation theory with PBEsol+U, on the crystal as relaxed in that, with a U of 2.8 eV on Cr and 3.9 eV on Mn.", "The forces are those of the antiferromagnetic state that was calculated, at 0 K. Heat that the spins carry is left out, and so is their scattering of phonons. That scattering would lower the lattice's part, above all where the spins are disordered. In our test at 300 K, MnF₂, MnO and MnTe, and NiO and Fe₂O₃ with a U, came out at 0.7 to 1.4 times their measured conductivities, but Cr₂O₃ at 3.4 times.", "The strongest bonds set the cubic forces' share, which says little of a loosely held atom.", "The carriers' medians are weighted by the heat that each mode carries, and that of the free path needn't be the product of the other two. These medians follow whichever modes still carry the heat, so more scattering can raise them.", "Branches are counted from the lowest at each wavevector.", "The phonons' mesh has 315 wavevectors, and a listed mode's share of the heat is that of all its equivalent wavevectors together. The modes nearest Γ also stand for the longer waves that the mesh misses, so their shares, and those of the lowest frequencies, depend on the mesh. The four-phonon rates are sampled at random, so the lifetime and share of a mode that is scattered mostly that way can be far off.", "Tunnelling between branches is in the conductivity, and is left out of the shares of the heat and of the medians.", "The grains' walls are taken to scatter every phonon. The values by axis within one grain have the bulk crystal's tunnelling.", "An element's sites are numbered in the order in which the structure lists them.", "The heat capacity and the diffusivity too are the vibrations' alone.", "Wavevectors q are in the reciprocal axes of the conventional cell.", "The values leave out spin–orbit coupling.", "The remaining notes are on the crystal's structure and ground state.", "In our tests on oxides, the gap in r²SCAN with a U missed measured ones by 0.5 eV on average, and was about as often too wide as too narrow.", "r²SCAN+U can choose the wrong magnetic order, or give one to a crystal that really has none."], "structure": {"cell": {"a": 5.225, "b": 5.375, "c": 9.17, "beta": 124.25}, "sites": [["Mn", "4e", 0.2334, 0.0517, 0.7471], ["Cr", "2a", 0, 0, 0], ["Sb", "2d", 0.5, 0, 0.5], ["O", "4e", 0.1291, 0.1915, 0.4395], ["O", "4e", 0.2472, 0.694, 0.4344], ["O", "4e", 0.3714, 0.0543, 0.2512]], "relaxed_in": "r²SCAN+U (U = 1.7 eV on Mn and 1 eV on Cr)", "starting_structure": "a measured one from the Crystallography Open Database"}, "values": {"conductivity_W_per_m_K": 4.5, "conductivity_by_axis_W_per_m_K": {"a": 4.2, "b": 4.1, "c": 4.6}, "principal_conductivities_W_per_m_K": [4.1, 4.2, 5.0], "isotopically_pure_conductivity_W_per_m_K": 4.5, "conductivity_in_100_nm_grains_W_per_m_K": 3.1, "conductivity_by_axis_within_one_100_nm_grain_W_per_m_K": {"a": 3.1, "b": 3.0, "c": 3.0}, "frequency_below_which_heat_is_carried_in_100_nm_grains_cm-1": {"50%": 82, "90%": 317}, "percent_of_heat_by_the_lowest_three_branches_in_100_nm_grains": 60, "lattice_thermal_diffusivity_mm2_per_s": 1.5, "isochoric_heat_capacity_MJ_per_m3_K": 3.0, "heat_carriers": {"median_free_path_nm": 47, "median_speed_km_per_s": 3.5, "median_lifetime_ps": 12, "percent_of_heat_capacity_that_carries_half_the_heat": 0.34}, "frequency_below_which_heat_is_carried_cm-1": {"50%": 64, "90%": 262}, "percent_of_heat_by_frequency_cm-1": {"0 to 50": 31, "50 to 100": 43, "100 to 150": 6, "150 to 200": 6, "200 to 250": 4, "250 to 300": 3, "300 to 350": 3, "350 to 400": 2, "over 400": 3}, "percent_of_heat_by_branch": {"1": 28, "2": 24, "3": 21, "4": 2, "5": 1, "6": 0, "7 to 60": 24}, "modes_that_carry_the_most_heat": [{"branch": 3, "at": "q = (0, 1/7, 0)", "equivalent_wavevectors": 2, "frequency_cm-1": 67, "speed_km_per_s": 7.2, "lifetime_ps": 17, "percent_of_heat": 5.7}, {"branch": 1, "at": "q = (0, 0, 1/5)", "equivalent_wavevectors": 2, "frequency_cm-1": 33, "speed_km_per_s": 3.6, "lifetime_ps": 72, "percent_of_heat": 5.4}, {"branch": 3, "at": "q = (0, 0, 1/5)", "equivalent_wavevectors": 2, "frequency_cm-1": 64, "speed_km_per_s": 7.0, "lifetime_ps": 19, "percent_of_heat": 5.2}, {"branch": 1, "at": "q = (1/9, 0, −1/5)", "equivalent_wavevectors": 2, "frequency_cm-1": 31, "speed_km_per_s": 3.9, "lifetime_ps": 55, "percent_of_heat": 4.4}, {"branch": 3, "at": "q = (1/9, 0, 0)", "equivalent_wavevectors": 2, "frequency_cm-1": 60, "speed_km_per_s": 6.8, "lifetime_ps": 17, "percent_of_heat": 4.4}, {"branch": 2, "at": "q = (1/9, 0, 0)", "equivalent_wavevectors": 2, "frequency_cm-1": 35, "speed_km_per_s": 3.9, "lifetime_ps": 28, "percent_of_heat": 2.4}, {"branch": 3, "at": "q = (0, 1/7, 1/5)", "equivalent_wavevectors": 4, "frequency_cm-1": 87, "speed_km_per_s": 6.2, "lifetime_ps": 5.7, "percent_of_heat": 2.2}, {"branch": 2, "at": "q = (1/9, 1/7, 0)", "equivalent_wavevectors": 4, "frequency_cm-1": 49, "speed_km_per_s": 3.8, "lifetime_ps": 15, "percent_of_heat": 2.2}], "heat_capacity_weighted_anharmonic_linewidth_percent_of_frequency": 2.7, "cubic_forces_at_classical_thermal_displacements_percent_of_harmonic": 15, "four_phonon_percent_of_heat_carrying_phonons_scattering": 21, "tunnelling_percent_of_conductivity": 13}, "ground_state": {"method": "r²SCAN+U", "program": "dft", "energy_above_hull_meV_per_atom": 31, "magnetic_order": "antiferromagnetic"}, "notes_on_the_results": {"notes": ["The direction of the lowest principal value lies along b.", "The conductivity would be 30% higher without four-phonon scattering, and unchanged in the relaxation-time approximation.", "Our own correction for the longest sound waves, which phono3py's mesh samples poorly, gives 18% of the conductivity.", "Tunnelling isn't calculated again for the mean values without four-phonon scattering, with one isotope of each element and in grains, but is held at 0.59 W/(m K).", "By the fitted force constants, the lowest optical mode at Γ is 71 cm⁻¹, with 55% of its kinetic energy on O (28% on O1 and 26% on O2), 20% on Mn and 20% on Sb; and the lowest mode of the waves that double the cell, at q = (0, 0, 1/2), is 74 cm⁻¹, with 35% of its kinetic energy on Sb, 29% on Mn, 25% on O (11% on O2) and 10% on Cr.", "A separate calculation of its harmonic spectrum, by frozen waves, found no imaginary mode at its own wavevectors."]}, "run_times": {"this_property": ["Drawing of randomly displaced supercells: 2 s on 4 vCPUs (AMD EPYC).", "r²SCAN+U single point, 40 runs (spin-polarised): from 37 s (120 atoms, 4 k-points) to 2.7 min (200 atoms, 4 k-points) on 16 vCPUs (AMD EPYC), summing to 51 min.", "PBEsol+U single point (40 atoms, 24 k-points, spin-polarised): 34 s on 4 vCPUs (AMD EPYC).", "PBEsol+U single point (40 atoms, 96 k-points, spin-polarised): 29 s on 16 vCPUs (AMD EPYC).", "PBEsol+U relaxation (40 atoms, 24 k-points, spin-polarised, 5 steps): 17 s on 16 vCPUs (AMD EPYC).", "PBEsol+U single point with band energies, 3 runs (40 atoms, 96 k-points, spin-polarised): from 55 s (bands at 36 k-points) to 77 s (bands at 73 k-points) on 16 vCPUs (AMD EPYC), summing to 3.1 min.", "PBEsol+U DFPT permittivity and Born charges with their ground state (40 atoms, 36 k-points, 96-point k-mesh for the field's response in a reduced basis, spin-polarised): 14 min on 16 vCPUs (AMD EPYC).", "phono3py and FourPhonon, phonon Boltzmann transport with three-phonon scattering and randomly sampled four-phonon processes, after a fit of force constants to given forces (20 atoms, 315 three-phonon q-points): 4.6 min on 16 vCPUs (AMD EPYC).", "Together these used 20 vCPU-hours."]}}